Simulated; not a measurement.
{"formula": "MgCo4(P2O7)4", "space_group": "P1", "property": "orbital make-up of the electronic states", "method": {"name": "r²SCAN+U (U = 2.3 eV on Co), with Löwdin's projections of the states", "program": "our DFT code", "known_error": "In our tests on eleven compounds of Cr to Ni, VASP's U, which acts on other orbitals than our DFT code's, gave the d states 1 to 9 points more of the valence edge, in one made the lowest empty state another band's, and moved the d states' centre up by up to 0.4 eV and the anion's p down by up to 0.6 in the five where those were compared, while another choice of orbitals often changes a share by 10 to 60% of itself."}, "notes": ["Our DFT code projects the states on free atoms' orbitals, made orthogonal by Löwdin's method, and our own script averages over energy, so counts and shares are approximate.", "A shell's centre is the mean energy of the middle 80% of its filled states, over all its element's atoms, and its marks are the means around their 10% and 90% points. Its count includes its share of the bonds, so a formally empty shell has one too.", "What a shell has below the lowest energy that is counted, as in the 2s bands of N, O and F, is left out, so its count can be short.", "Energies are from the valence-band top, and states are counted down to −12 eV. A shell may have gaps between its marks, so its centre is a mean and needn't be a level. Weight in a distant band can pull a mark far out, and the centre too.", "The U lowers the filled states of the shell that it acts on and raises the empty ones, so these figures depend on its size.", "The shares of the highest filled and the lowest empty state are means over any states that are degenerate with them. Those within 0.3 eV can differ, since a flatter band nearby can outweigh that state.", "The rest of the states lies in shells that aren't named, such as most elements' outer s, or in no orbital, as between the atoms. Most metals' empty p shells aren't projected on, so their neighbours' counts and shares take in part of that weight.", "The remaining notes are on the crystal's structure and ground state.", "In our tests on oxides, the gap in r²SCAN with a U missed measured ones by 0.5 eV on average, and was about as often too wide as too narrow.", "r²SCAN+U can choose the wrong magnetic order, or give one to a crystal that really has none."], "caution": "The crystal's structure or ground state is in some doubt; see the notes after the results.", "structure": {"cell": {"a": 6.928, "b": 8.085, "c": 9.393, "alpha": 90.77, "beta": 108.44, "gamma": 89.66}, "sites": [["Mg", "1a", 0.0034, -0.0018, 0.0037], ["Co", "1a", 0.1933, 0.1665, 0.4154], ["Co", "1a", 0.2214, 0.2364, 0.9035], ["Co", "1a", 0.6151, 0.665, 0.9284], ["Co", "1a", 0.6454, 0.7156, 0.4332], ["P", "1a", 0.3738, 0.8511, 0.6379], ["P", "1a", 0.4005, 0.5119, 0.138], ["P", "1a", 0.444, 0.0151, 0.2206], ["P", "1a", 0.4528, 0.3552, 0.7027], ["P", "1a", 0.84, 0.9046, 0.2172], ["P", "1a", 0.8496, 0.478, 0.7217], ["P", "1a", 0.9807, 0.9798, 0.6329], ["P", "1a", 0.9959, 0.3942, 0.1263], ["O", "1a", 0.014, 0.2514, 0.0214], ["O", "1a", 0.0111, 0.112, 0.5281], ["O", "1a", 0.0253, 0.0474, 0.7952], ["O", "1a", 0.0173, 0.3369, 0.2819], ["O", "1a", 0.0377, 0.0003, 0.2491], ["O", "1a", 0.0563, 0.3964, 0.769], ["O", "1a", 0.1473, 0.8357, 0.6425], ["O", "1a", 0.1637, 0.5291, 0.1267], ["O", "1a", 0.3047, 0.016, 0.0576], ["O", "1a", 0.3258, 0.349, 0.5397], ["O", "1a", 0.3937, 0.157, 0.3117], ["O", "1a", 0.388, 0.0135, 0.56], ["O", "1a", 0.4131, 0.3453, 0.0614], ["O", "1a", 0.4093, 0.2102, 0.7913], ["O", "1a", 0.4099, 0.7183, 0.5324], ["O", "1a", 0.436, 0.5223, 0.7724], ["O", "1a", 0.4382, 0.6536, 0.0423], ["O", "1a", 0.4442, 0.8482, 0.2921], ["O", "1a", 0.5155, 0.8484, 0.7965], ["O", "1a", 0.5296, 0.521, 0.2982], ["O", "1a", 0.6708, 0.0424, 0.2166], ["O", "1a", 0.6899, 0.3345, 0.7142], ["O", "1a", 0.7773, 0.8963, 0.5811], ["O", "1a", 0.7933, 0.4827, 0.0624], ["O", "1a", 0.8026, 0.5569, 0.5698], ["O", "1a", 0.8028, 0.8477, 0.0527], ["O", "1a", 0.8322, 0.6109, 0.8367], ["O", "1a", 0.8347, 0.7678, 0.3215]], "relaxed_in": "r²SCAN+U (U = 2.3 eV on Co)", "starting_structure": "a calculated one from the Materials Project"}, "values": {"filled_shells": {"Co 3d": {"electrons_per_atom": 6.7, "centre_eV": -4.76, "lower_mark_eV": -7.4, "upper_mark_eV": -1.2}, "P 3p": {"electrons_per_atom": 1.1, "centre_eV": -5.41, "lower_mark_eV": -8.9, "upper_mark_eV": -2.2}, "O 2p": {"electrons_per_atom": 5.0, "centre_eV": -3.05, "lower_mark_eV": -7.0, "upper_mark_eV": -0.7}}, "shares_within_0.3_eV_of_the_valence_band_top_percent": {"O 2p": 89, "Co 3d": 9, "P 3p": 1, "the rest": 2}, "shares_within_0.3_eV_of_the_conduction_band_bottom_percent": {"O 2p": 94, "Co 3d": 4, "P 3p": 1, "the rest": 1}, "shares_of_the_highest_filled_state_percent": {"O 2p": 90, "Co 3d": 8, "the rest": 2}, "shares_of_the_lowest_empty_state_percent": {"O 2p": 95, "Co 3d": 3, "P 3p": 1, "the rest": 2}}, "ground_state": {"method": "r²SCAN+U", "program": "our DFT code", "energy_above_hull_meV_per_atom": 113, "magnetic_order": "ferrimagnetic", "kind_of_order_is_decided_in_this_method": false}, "notes_on_the_results": {"notes": ["The remaining notes are on the crystal's structure and ground state.", "The electrons with a U may settle in several states, and this is the lowest that a search found in this cell."]}, "run_times": {"this_property": ["Our DFT code, r²SCAN+U single point with density of states (41 atoms, 80 k-points, 441-point k-mesh for the density of states, spin-polarised): 25 min on 16 vCPUs (Intel Xeon)."]}}